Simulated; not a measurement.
{"material": "I4/mmm VNi₃(001) on Pbam Ti₉Se₂(010)", "family": "joints between two conductors", "design": {"substrate": "Ti9Se2", "film": "VNi3", "fit": 1}, "method": "One abrupt interface between two stoichiometric slabs in vacuum, at 0 K, with the film strained to the substrate. Indices are on the axes of each space group's standard setting. Each crystal was relaxed beforehand in r²SCAN+rVV10 in VASP. The learned potential PET-MAD ranked its faces and endings, and with D3 chose the arrangement, and but for magnetic metals and some other magnets set the film's thinning and inner displacements and each slab's far face, which DFT holds as they are. r²SCAN+rVV10 in our DFT code (PAW, 480 eV, dipole correction) relaxed up to 6 Å on each side of the interface, and the same atoms of each slab alone, for up to three pairs of endings. The values are those of the pair with the highest work of separation less the cost of its two cuts, which is the potential's less what the bare slabs gain in DFT.", "check_against_measurements": {"summary": "The works were compared with published values for 30 pairs. The 6 pairs of solid elements, whose values rest on estimated surface energies, were 0.27 J/m² off (root mean square), but the 24 of a metal on a carbide, nitride or boride, mostly measured as liquid drops and then raised by 28% (the median by which the solid metals' calculated surface energies exceed their liquids' measured surface tensions), were 1.3 J/m² too high on average, and their differences hardly beat predicting none (1.15 against 1.26 J/m²). The work functions of 41 faces, nearly all of elements, were 0.31 eV off, and 0.11 eV too low on average. Works between other compounds, and the distance, are unchecked. About a fifth of the library was added after this comparison: most of its magnets, ordered alloys and semimetals, every crystal of over 24 atoms, and those with Pr, Nd or a noble gas.", "properties": {"work of separation": {"bar": "missed, with an error in a change of 1.18 J/m², against a bar of 0.45 and 1.44 for predicting no change", "least_change_taken_as_resolved": "1.45 J/m²"}, "contact potential": {"bar": "missed, with an error in a change of 0.41 eV, against a bar of 0.30 and 0.82 for predicting no change", "least_change_taken_as_resolved": "0.45 eV"}}}, "warnings": ["Nothing tests how far the two crystals would react in time, or whether this interface could be grown. Other faces, endings or oxygen contents can give very different values."], "substrate": {"formula": "Ti9Se2", "space_group": "Pbam", "lattice_lengths_A": [6.796, 15.381, 3.469], "face": "(010)", "cells_in_the_ending": 1, "outer_planes_before_relaxing": "TiSe, Ti at 1.1 Å, Ti at 2.0 Å, Ti at 2.4 Å", "on_the_relaxed_bare_face": "each element's outermost atom lies at a depth of 0.0 Å for Se and 0.3 Å for Ti", "bare_work_function_eV": 4.03}, "film": {"formula": "VNi3", "space_group": "I4/mmm", "lattice_lengths_A": [3.484, 3.484, 7.109], "face": "(001)", "cells_in_the_ending": 1, "outer_planes_before_relaxing": "Ni₂, VNi at 1.8 Å", "on_the_relaxed_bare_face": "each element's outermost atom lies at a depth of 0.0 Å for Ni and 1.7 Å for V", "note": "The lattice lengths are the unstrained crystal's, and the bare levels the strained film's.", "bare_work_function_eV": 4.61}, "fit": "2 cells of VNi₃(001) on 1 of Ti₉Se₂(010), with [100] along [001], in 23.6 Å² and 54 atoms; the film is strained by −0.4% and −2.5% in the plane and +1.6% along its normal", "values": {"work_of_separation_J_per_m2": 3.71, "shortest_distance_across_A": 2.42, "contact_potential_eV": 0.58}, "standard_errors": {"work_of_separation_J_per_m2": 0.08, "contact_potential_eV": 0.1}, "definitions": {"work_of_separation_J_per_m2": "The energy to part the interface into two relaxed slabs, with the film still strained.", "shortest_distance_across_A": "The shortest distance between an atom of the substrate and one of the film.", "contact_potential_eV": "The film's work function less the substrate's, on the bare faces that join.", "standard_errors": "Rough allowances for tied endings, a field in a slab, charge in r²SCAN's bands or a semimetal's gap on the k-mesh. They aren't statistical, and leave out the method's own error."}, "search": ["the learned potential PET-MAD, with D3's dispersion, relaxed 32 placings of 2 pairs of endings, and has a work of separation of 3.84 J/m² for this one", "Ti₉Se₂ ends, before relaxing and in one cell of its face, in TiSe, Ti at 1.1 Å, Ti at 2.0 Å, Ti at 2.4 Å", "VNi₃ ends, before relaxing and in one cell of its face, in Ni₂, VNi at 1.8 Å"], "other_endings": ["in the same DFT with VNi₃ ending in VNi, Ni₂ at 1.8 Å, which ranks 0.17 J/m² behind: contact potential +0.78 eV and work of separation 3.55 J/m², with a bare work function of 4.81 eV for VNi₃ and Ni–Se nearest across (its joined cell's furthest atom, of Ti, moved 0.50 Å)", "another pair of endings ties with the first, in this ranking or in the potential's alone, so its values could have come first"], "bonding": "shortest distance across 2.42 Å (Ni–Se, the film's atom first); contacts within 1.17 times their covalent radii and 0.7 Å of both atoms' shortest: Ni–Se 17.0 per nm² at 2.42–2.77 Å, Ni–Ti 33.9 per nm² at 2.54–3.00 Å", "structure": {"cell_A": [[3.469, 0.0, 0.0], [0.0, 6.796, 0.0], [0.0, 0.0, 40.96]], "symbols": "Ti Se Ti Ti Ti Ti Ti Ti Ti Se Ti Ti Se Ti Ti Ti Ti Ti Ti Ti Se Ti V Ni Ni Ni V Ni Ni Ni V Ni Ni Ni V Ni Ni Ni V Ni Ni Ni V Ni Ni Ni V Ni Ni Ni V Ni Ni Ni", "substrate_atoms": 22, "positions_from_the_learned_potential_A": [[3.46, 1.94, 6.7], [1.73, 6.76, 6.5], [1.73, 4.1, 7.38], [3.47, 6.1, 8.32], [1.73, 1.54, 8.73], [0.0, 3.45, 9.39], [1.73, 5.3, 10.35], [0.0, 0.72, 10.72], [1.73, 2.74, 11.62], [1.73, 0.12, 12.5], [0.0, 4.89, 12.69], [0.0, 1.49, 13.94], [1.73, 3.52, 14.14], [1.73, 6.14, 15.02], [3.47, 4.12, 15.88], [1.74, 1.88, 16.26], [3.47, 0.14, 17.45], [1.74, 5.01, 17.76], [0.0, 2.74, 18.25], [1.74, 0.83, 19.7], [1.74, 3.48, 19.99], [0.0, 5.44, 19.99], [0.0, 2.16, 34.46], [1.74, 0.46, 34.4], [0.0, 0.46, 32.66], [1.74, 2.16, 32.65], [1.74, 0.46, 30.84], [0.0, 2.16, 30.85], [1.74, 2.16, 29.06], [0.0, 0.46, 29.06], [0.0, 2.16, 27.25], [1.74, 0.46, 27.25], [0.0, 0.45, 25.46], [1.74, 2.16, 25.46], [1.74, 0.45, 23.64], [0.0, 2.13, 23.66], [1.74, 2.13, 21.95], [0.0, 0.48, 21.77], [0.0, 5.56, 34.46], [1.74, 3.86, 34.4], [0.0, 3.86, 32.66], [1.74, 5.56, 32.65], [1.74, 3.86, 30.84], [0.0, 5.56, 30.85], [1.74, 5.56, 29.06], [0.0, 3.86, 29.06], [0.0, 5.56, 27.25], [1.74, 3.86, 27.25], [0.0, 3.86, 25.46], [1.74, 5.56, 25.46], [1.74, 3.88, 23.7], [0.0, 5.59, 23.63], [1.74, 5.61, 21.87], [0.0, 3.84, 21.98]], "relaxed_positions_A": [[3.46, 1.94, 6.7], [1.73, 6.76, 6.5], [1.73, 4.1, 7.38], [3.47, 6.1, 8.32], [1.73, 1.54, 8.73], [0.0, 3.45, 9.39], [1.73, 5.3, 10.35], [0.0, 0.72, 10.72], [1.73, 2.74, 11.62], [1.73, 0.12, 12.5], [0.0, 4.89, 12.69], [0.0, 1.49, 13.94], [1.73, 3.52, 14.14], [1.73, 6.14, 15.02], [3.47, 4.14, 15.92], [1.74, 1.88, 16.29], [3.47, 0.2, 17.44], [1.74, 5.1, 17.72], [0.0, 2.77, 18.26], [1.74, 0.89, 19.72], [1.74, 3.55, 20.04], [0.0, 5.49, 19.98], [0.0, 2.15, 34.5], [1.74, 0.45, 34.44], [0.0, 0.45, 32.7], [1.74, 2.15, 32.69], [1.73, 0.45, 30.88], [0.0, 2.15, 30.89], [1.74, 2.15, 29.1], [0.0, 0.45, 29.09], [0.0, 2.15, 27.29], [1.74, 0.45, 27.29], [0.0, 0.44, 25.5], [1.74, 2.14, 25.49], [1.74, 0.44, 23.67], [0.0, 2.12, 23.68], [1.74, 2.1, 21.98], [0.0, 0.47, 21.79], [0.0, 5.55, 34.5], [1.74, 3.85, 34.44], [0.0, 3.85, 32.7], [1.74, 5.54, 32.69], [1.73, 3.85, 30.88], [0.0, 5.55, 30.89], [1.74, 5.54, 29.1], [0.0, 3.85, 29.09], [0.0, 5.54, 27.29], [1.74, 3.84, 27.29], [0.0, 3.85, 25.5], [1.74, 5.54, 25.49], [1.74, 3.87, 23.73], [0.0, 5.58, 23.66], [1.74, 5.61, 21.89], [0.0, 3.83, 22.0]], "largest_force_eV_per_A": 0.031}, "run_times": ["structure search with the learned potential PET-MAD and D3 (54 atoms): 107 s on 16 vCPUs (Intel Xeon).", "r²SCAN+rVV10 relaxation of a slab in our DFT code, 5 runs (22 to 54 atoms): 41 to 250 s each on 16 vCPUs (AMD EPYC, Intel Xeon).", "r²SCAN+rVV10 single point of a slab in our DFT code, 5 runs (22 to 54 atoms): 27 to 315 s each on 16 vCPUs (AMD EPYC, Intel Xeon)."]}